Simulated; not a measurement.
{"material": "Pd(001) on Si₃N₄(0001) (α-silicon nitride structure)", "family": "metal films on covalent crystals", "design": {"metal": "Pd(001)", "substrate": "alpha-Si3N4(0001)"}, "interface": "Pd(001) on Si₃N₄(0001) (α-silicon nitride structure)", "metal_structure": "fcc", "model": "A clean film on a clean face, at 0 K. It is strained to a common cell with at least six of its atoms to a layer, and never to a smaller one or a multiple of that, even where the two lattices match, so it usually meets the face at many different sites. The work of adhesion is the work to part them, or twice the metal's surface energy if that is less. The contact angle follows from it by the Young–Dupré equation.", "method": "r²SCAN+rVV10 with PAW at 450 eV, in the DFT code. The learned potential PET-MAD searched for the face's reconstruction and the film's placing, and DFT relaxed the lowest that it found, with the ceramic's lower half held and the film's outer layers rigid. There is no dipole correction. Each material's crystal and surface energy, and an insulator's band edges, were calculated once beforehand, and aren't among this design's timed runs.", "check_against_measurements": {"summary": "This method failed its check. The work of adhesion was compared with published wetting, mostly read at second hand. Nearly all is of liquid drops, whose works were divided by 0.78, the median ratio of the liquids' measured tensions to the calculated surface energies. On 27 pairs, changes were 0.65 J/m² off, where 0.45 was allowed and predicting none gives 0.61, and the values were 0.7 J/m² too high on average, perhaps because the measured faces were oxidised. Changes of metal on one crystal were 0.44 off, against 0.70, and changes of crystal 0.92, against 0.36. The angle was not scored, and the height and the barrier are unchecked. Only six of the listed crystals were compared, and no film of Sb, Bi or a compound.", "properties": {}}, "known_limit": "The work to part is the strained film's, while the metal's surface energy is the unstrained one. The contact angle, the cap on the work of adhesion and any interface energy therefore mix the two, and may be biased where the strain changes the film's area by over 5%, as it does in this cell. The size of that bias wasn't calculated.", "work_of_adhesion_J_per_m2": 2.28, "work_to_part_J_per_m2": 2.28, "work_to_part_before_sides_relax_J_per_m2": 3.7, "work_to_part_by_PET_MAD_J_per_m2": 1.74, "given_back_as_sides_relax_J_per_m2": {"film": 0.11, "ceramic": 1.31}, "contact_angle_degrees": 85, "metal_surface_energy_J_per_m2": 2.1, "ceramic_surface_energy_mean_of_both_faces_J_per_m2": 2.71, "first_layer_above_highest_ceramic_atom_angstrom": 1.66, "first_layer_to_nearest_ceramic_atom": {"Pd–N": {"least_angstrom": 2.03, "mean_angstrom": 2.34, "film_atoms": 15, "film_atoms_near_the_least": 11, "near_means_within_angstrom": 0.35}, "Pd–Si": {"least_angstrom": 2.29, "mean_angstrom": 2.61, "film_atoms": 15, "film_atoms_near_the_least": 10, "near_means_within_angstrom": 0.35}}, "in_the_top_angstrom_of_a_cell_of_the_bare_face": "4 N and 3 Si", "area_angstrom2": 103.8, "film_principal_strains": [-0.0254, -0.0622], "angle_as_laid_between_film_shortest_in_plane_bond_and_face_shortest_repeat_degrees": 0.0, "k_mesh": [3, 2, 1], "electron_barrier_with_HSE06_edges_eV": 4.23, "ceramic_HSE06_gap_on_its_mesh_eV": 6.14, "barrier_range_over_the_middle_atoms_eV": 0.41, "barrier_definition": "The bulk's HSE06 conduction edge, lined up on the electrostatic potential at the slab's middle atoms, less the slab's r²SCAN+rVV10 Fermi level. The range is the span of those atoms' line-ups. That span is between single sites of a thin, relaxed slab, and isn't the mean's error. In 173 test designs the innermost atoms alone moved the mean by at most about 0.25 eV.", "bulk_HSE06_and_r2SCAN_edges_seconds_on_16_CPUs": 224, "crystals": ["Si₃N₄ is indexed in P31c, with a = 7.742 Å, c = 5.614 Å, as DFT relaxed it. It started from the Materials Project's entry mp-2245, which PET-MAD relaxed first."], "structure_relaxed_by_PET_MAD": {"cell_angstrom": [[-3.871, 6.705, 0.0], [-11.613, -6.705, 0.0], [0.0, 0.0, 29.186]], "elements": ["N", "N", "N", "N", "N", "N", "Si", "Si", "Si", "Si", "Si", "Si", "N", "N", "N", "N", "Si", "Si", "Si", "Si", "Si", "Si", "N", "N", "N", "N", "N", "N", "N", "N", "N", "N", "N", "N", "Si", "Si", "Si", "Si", "Si", "Si", "N", "N", "N", "N", "Si", "Si", "Si", "Si", "Si", "Si", "N", "N", "N", "N", "N", "N", "N", "N", "N", "N", "N", "N", "Si", "Si", "Si", "Si", "Si", "Si", "N", "N", "N", "N", "Si", "Si", "Si", "Si", "Si", "Si", "N", "N", "N", "N", "N", "N", "N", "N", "N", "N", "N", "N", "Si", "Si", "Si", "Si", "Si", "Si", "N", "N", "N", "N", "Si", "Si", "Si", "Si", "Si", "Si", "N", "N", "N", "N", "N", "N", "Pd", "Pd", "Pd", "Pd", "Pd", "Pd", "Pd", "Pd", "Pd", "Pd", "Pd", "Pd", "Pd", "Pd", "Pd", "Pd", "Pd", "Pd", "Pd", "Pd", "Pd", "Pd", "Pd", "Pd", "Pd", "Pd", "Pd", "Pd", "Pd", "Pd", "Pd", "Pd", "Pd", "Pd", "Pd", "Pd", "Pd", "Pd", "Pd", "Pd", "Pd", "Pd", "Pd", "Pd", "Pd", "Pd", "Pd", "Pd", "Pd", "Pd", "Pd", "Pd", "Pd", "Pd", "Pd", "Pd", "Pd", "Pd", "Pd", "Pd"], "positions_angstrom": [[-5.569, 2.568, 6.002], [-9.44, -4.137, 6.002], [-2.764, 0.285, 5.84], [-10.506, 0.285, 5.84], [-2.72, 3.748, 5.825], [-6.591, -2.956, 5.825], [-1.308, 0.948, 6.092], [-9.05, 0.948, 6.092], [-4.232, 3.606, 6.315], [-8.103, -3.099, 6.315], [-6.131, 0.968, 6.135], [-10.002, -5.737, 6.135], [-11.434, -6.125, 5.5], [-7.563, 0.58, 5.5], [-3.931, -2.194, 6.773], [-11.673, -2.194, 6.773], [-5.474, -2.934, 7.065], [-13.216, -2.934, 7.065], [-3.62, -0.48, 7.026], [-11.362, -0.48, 7.026], [-6.5, 3.534, 7.199], [-10.371, -3.171, 7.199], [-5.12, 4.563, 7.389], [-8.992, -2.142, 7.389], [-8.894, 2.123, 7.353], [-12.765, -4.582, 7.353], [-5.298, 0.027, 7.271], [-13.04, 0.027, 7.271], [-6.613, 2.628, 8.675], [-10.484, -4.077, 8.675], [-6.037, -2.318, 8.635], [-13.779, -2.318, 8.635], [-2.866, -0.332, 8.647], [-10.608, -0.332, 8.647], [-8.056, 1.694, 8.775], [-11.927, -5.011, 8.775], [-6.098, -0.595, 8.722], [-13.84, -0.595, 8.722], [-5.188, 5.599, 8.76], [-9.059, -1.106, 8.76], [-15.472, -0.001, 8.706], [-7.729, -0.001, 8.706], [-3.873, 2.236, 9.574], [-7.744, -4.469, 9.574], [-3.649, 0.549, 9.915], [-11.391, 0.549, 9.915], [-2.522, 3.27, 9.915], [-6.393, -3.435, 9.915], [-5.442, 2.886, 9.915], [-9.313, -3.819, 9.915], [-1.242, 2.114, 10.137], [-8.985, 2.114, 10.137], [-5.29, 0.019, 10.137], [-13.032, 0.019, 10.137], [-5.081, 4.572, 10.137], [-8.952, -2.133, 10.137], [-6.042, 2.303, 11.444], [-9.941, -4.382, 11.444], [-2.86, 0.314, 11.474], [-10.58, 0.306, 11.424], [-2.708, 4.076, 11.448], [-6.585, -2.621, 11.465], [-1.328, 1.122, 11.574], [-9.061, 1.124, 11.559], [-4.177, 4.992, 11.558], [-8.063, -1.704, 11.575], [-6.105, 0.571, 11.564], [-13.874, 0.592, 11.543], [-0.012, -0.005, 11.538], [-7.743, 0.001, 11.559], [-7.714, 4.458, 12.464], [-11.633, -2.22, 12.42], [-5.433, -2.874, 12.755], [-13.194, -2.892, 12.748], [-3.629, -0.555, 12.787], [-11.405, -0.525, 12.691], [-6.368, 3.405, 12.75], [-10.295, -3.268, 12.734], [-5.067, 4.536, 12.953], [-9.01, -2.12, 12.958], [-8.994, 2.132, 12.942], [-12.832, -4.577, 12.97], [-5.289, -0.041, 12.948], [-13.018, 0.038, 12.915], [-6.603, 2.484, 14.21], [-10.513, -4.084, 14.279], [-6.015, -2.269, 14.308], [-13.807, -2.236, 14.241], [-2.719, -0.373, 14.299], [-10.593, -0.196, 14.189], [-8.11, 1.635, 14.348], [-11.943, -5.048, 14.401], [-6.153, -0.555, 14.383], [-13.801, -0.508, 14.353], [-5.063, 5.528, 14.376], [-9.137, -1.11, 14.378], [-3.807, 6.702, 14.316], [-7.802, -0.051, 14.376], [-3.796, 2.182, 14.93], [-11.604, 2.392, 15.208], [-2.952, 0.799, 15.569], [-11.35, 0.683, 15.464], [-3.124, 3.674, 15.456], [-6.288, -3.376, 15.615], [-5.448, 2.043, 15.422], [-9.368, -3.769, 15.56], [-1.371, 1.642, 15.799], [-9.005, 2.051, 15.739], [-5.443, 0.325, 15.655], [-12.961, 0.129, 15.708], [-4.612, 4.567, 15.735], [-9.245, -2.074, 15.774], [-16.291, 0.638, 17.541], [-13.813, 1.505, 17.286], [-11.494, 2.951, 17.647], [-9.223, 4.438, 17.501], [-18.573, -0.751, 17.441], [-15.075, -1.613, 17.512], [-12.511, -0.799, 17.501], [-10.183, 0.656, 17.424], [-7.923, 2.17, 17.509], [-17.4, -3.13, 17.185], [-17.158, 3.152, 17.252], [-14.596, 4.02, 17.472], [-12.268, 5.44, 17.483], [-10.054, 6.879, 17.536], [-19.454, 1.697, 17.707], [-17.816, 1.076, 19.705], [-15.408, 2.331, 19.529], [-13.101, 3.602, 19.699], [-10.789, 4.947, 19.672], [-8.51, 6.372, 19.686], [-16.77, -1.279, 19.589], [-14.388, -0.053, 19.606], [-12.037, 1.224, 19.625], [-9.67, 2.604, 19.651], [-7.396, 4.049, 19.568], [-15.278, -3.377, 19.697], [-12.914, -2.206, 19.627], [-10.572, -0.892, 19.619], [-8.235, 0.441, 19.608], [-5.987, 1.924, 19.604], [-16.045, 0.495, 21.74], [-13.723, 1.836, 21.74], [-11.4, 3.177, 21.74], [-9.078, 4.518, 21.74], [-18.368, -0.846, 21.74], [-14.755, -1.74, 21.74], [-12.432, -0.399, 21.74], [-10.11, 0.942, 21.74], [-7.787, 2.283, 21.74], [-17.078, -3.081, 21.74], [-17.336, 2.73, 21.74], [-15.013, 4.071, 21.74], [-12.69, 5.412, 21.74], [-10.368, 6.753, 21.74], [-19.658, 1.389, 21.74], [-17.852, 0.942, 23.686], [-15.529, 2.283, 23.686], [-13.207, 3.624, 23.686], [-10.884, 4.965, 23.686], [-8.561, 6.306, 23.686], [-16.562, -1.293, 23.686], [-14.239, 0.048, 23.686], [-11.916, 1.389, 23.686], [-9.594, 2.73, 23.686], [-7.271, 4.071, 23.686], [-15.271, -3.528, 23.686], [-12.948, -2.187, 23.686], [-10.626, -0.846, 23.686], [-8.303, 0.495, 23.686], [-5.981, 1.836, 23.686]]}, "structure_relaxed_by_DFT": {"cell_angstrom": [[-3.871, 6.705, 0.0], [-11.613, -6.705, 0.0], [0.0, 0.0, 29.186]], "elements": ["N", "N", "N", "N", "N", "N", "Si", "Si", "Si", "Si", "Si", "Si", "N", "N", "N", "N", "Si", "Si", "Si", "Si", "Si", "Si", "N", "N", "N", "N", "N", "N", "N", "N", "N", "N", "N", "N", "Si", "Si", "Si", "Si", "Si", "Si", "N", "N", "N", "N", "Si", "Si", "Si", "Si", "Si", "Si", "N", "N", "N", "N", "N", "N", "N", "N", "N", "N", "N", "N", "Si", "Si", "Si", "Si", "Si", "Si", "N", "N", "N", "N", "Si", "Si", "Si", "Si", "Si", "Si", "N", "N", "N", "N", "N", "N", "N", "N", "N", "N", "N", "N", "Si", "Si", "Si", "Si", "Si", "Si", "N", "N", "N", "N", "Si", "Si", "Si", "Si", "Si", "Si", "N", "N", "N", "N", "N", "N", "Pd", "Pd", "Pd", "Pd", "Pd", "Pd", "Pd", "Pd", "Pd", "Pd", "Pd", "Pd", "Pd", "Pd", "Pd", "Pd", "Pd", "Pd", "Pd", "Pd", "Pd", "Pd", "Pd", "Pd", "Pd", "Pd", "Pd", "Pd", "Pd", "Pd", "Pd", "Pd", "Pd", "Pd", "Pd", "Pd", "Pd", "Pd", "Pd", "Pd", "Pd", "Pd", "Pd", "Pd", "Pd", "Pd", "Pd", "Pd", "Pd", "Pd", "Pd", "Pd", "Pd", "Pd", "Pd", "Pd", "Pd", "Pd", "Pd", "Pd"], "positions_angstrom": [[-5.569, 2.568, 6.002], [-9.44, -4.137, 6.002], [-2.764, 0.285, 5.84], [-10.506, 0.285, 5.84], [-2.72, 3.748, 5.825], [-6.591, -2.956, 5.825], [-1.308, 0.948, 6.092], [-9.05, 0.948, 6.092], [-4.232, 3.606, 6.315], [-8.103, -3.099, 6.315], [-6.131, 0.968, 6.135], [-10.002, -5.737, 6.135], [-11.434, -6.125, 5.5], [-7.563, 0.58, 5.5], [-3.931, -2.194, 6.773], [-11.673, -2.194, 6.773], [-5.474, -2.934, 7.065], [-13.216, -2.934, 7.065], [-3.62, -0.48, 7.026], [-11.362, -0.48, 7.026], [-6.5, 3.534, 7.199], [-10.371, -3.171, 7.199], [-5.12, 4.563, 7.389], [-8.992, -2.142, 7.389], [-8.894, 2.123, 7.353], [-12.765, -4.582, 7.353], [-5.298, 0.027, 7.271], [-13.04, 0.027, 7.271], [-6.613, 2.628, 8.675], [-10.484, -4.077, 8.675], [-6.037, -2.318, 8.635], [-13.779, -2.318, 8.635], [-2.866, -0.332, 8.647], [-10.608, -0.332, 8.647], [-8.056, 1.694, 8.775], [-11.927, -5.011, 8.775], [-6.098, -0.595, 8.722], [-13.84, -0.595, 8.722], [-5.188, 5.599, 8.76], [-9.059, -1.106, 8.76], [-15.472, -0.001, 8.706], [-7.729, -0.001, 8.706], [-3.873, 2.236, 9.574], [-7.744, -4.469, 9.574], [-3.649, 0.549, 9.915], [-11.391, 0.549, 9.915], [-2.522, 3.27, 9.915], [-6.393, -3.435, 9.915], [-5.442, 2.886, 9.915], [-9.313, -3.819, 9.915], [-1.242, 2.114, 10.137], [-8.985, 2.114, 10.137], [-5.29, 0.019, 10.137], [-13.032, 0.019, 10.137], [-5.081, 4.572, 10.137], [-8.952, -2.133, 10.137], [-6.045, 2.302, 11.445], [-9.945, -4.388, 11.439], [-2.861, 0.31, 11.472], [-10.578, 0.302, 11.421], [-2.709, 4.08, 11.445], [-6.585, -2.62, 11.465], [-1.331, 1.12, 11.568], [-9.06, 1.126, 11.559], [-4.181, 4.99, 11.557], [-8.064, -1.705, 11.573], [-6.103, 0.569, 11.564], [-13.876, 0.586, 11.539], [-0.016, -0.007, 11.537], [-7.742, 0.0, 11.562], [-7.712, 4.455, 12.472], [-11.635, -2.225, 12.416], [-5.434, -2.874, 12.753], [-13.197, -2.893, 12.74], [-3.627, -0.559, 12.787], [-11.406, -0.531, 12.681], [-6.37, 3.396, 12.756], [-10.296, -3.272, 12.722], [-5.062, 4.522, 12.958], [-9.011, -2.127, 12.954], [-8.996, 2.132, 12.947], [-12.84, -4.578, 12.963], [-5.285, -0.037, 12.954], [-13.019, 0.03, 12.908], [-6.602, 2.473, 14.216], [-10.51, -4.103, 14.255], [-6.01, -2.264, 14.305], [-13.808, -2.243, 14.234], [-2.709, -0.376, 14.293], [-10.596, -0.2, 14.176], [-8.116, 1.631, 14.354], [-11.945, -5.052, 14.381], [-6.156, -0.55, 14.382], [-13.802, -0.511, 14.348], [-5.052, 5.518, 14.374], [-9.147, -1.115, 14.369], [-3.809, 6.7, 14.298], [-7.811, -0.058, 14.37], [-3.802, 2.167, 14.934], [-11.601, 2.398, 15.166], [-2.924, 0.798, 15.563], [-11.365, 0.686, 15.437], [-3.113, 3.66, 15.452], [-6.289, -3.366, 15.615], [-5.456, 2.038, 15.442], [-9.37, -3.792, 15.533], [-1.361, 1.654, 15.791], [-9.005, 2.056, 15.756], [-5.484, 0.323, 15.684], [-12.977, 0.15, 15.696], [-4.583, 4.576, 15.752], [-9.286, -2.097, 15.759], [-16.246, 0.598, 17.493], [-13.772, 1.548, 17.328], [-11.457, 3.02, 17.622], [-9.164, 4.448, 17.499], [-18.537, -0.745, 17.414], [-14.961, -1.592, 17.485], [-12.441, -0.733, 17.491], [-10.139, 0.747, 17.368], [-7.843, 2.204, 17.486], [-17.341, -3.067, 17.214], [-17.197, 3.077, 17.292], [-14.674, 4.0, 17.412], [-12.39, 5.441, 17.465], [-10.178, 6.794, 17.527], [-19.556, 1.625, 17.675], [-17.851, 1.06, 19.63], [-15.464, 2.318, 19.511], [-13.158, 3.586, 19.637], [-10.836, 4.94, 19.625], [-8.544, 6.354, 19.636], [-16.691, -1.236, 19.548], [-14.311, 0.006, 19.584], [-11.961, 1.274, 19.595], [-9.613, 2.652, 19.61], [-7.324, 4.09, 19.543], [-15.314, -3.406, 19.629], [-12.955, -2.215, 19.572], [-10.596, -0.898, 19.541], [-8.276, 0.443, 19.559], [-6.028, 1.896, 19.572], [-16.056, 0.497, 21.674], [-13.734, 1.838, 21.674], [-11.411, 3.178, 21.674], [-9.089, 4.52, 21.674], [-18.379, -0.844, 21.674], [-14.766, -1.738, 21.674], [-12.444, -0.397, 21.674], [-10.121, 0.944, 21.674], [-7.798, 2.285, 21.674], [-17.089, -3.079, 21.674], [-17.347, 2.732, 21.674], [-15.024, 4.072, 21.674], [-12.702, 5.414, 21.674], [-10.379, 6.754, 21.674], [-19.67, 1.391, 21.674], [-17.863, 0.944, 23.62], [-15.54, 2.285, 23.62], [-13.218, 3.626, 23.62], [-10.895, 4.966, 23.62], [-8.572, 6.308, 23.62], [-16.573, -1.291, 23.62], [-14.25, 0.05, 23.62], [-11.927, 1.391, 23.62], [-9.605, 2.732, 23.62], [-7.282, 4.072, 23.62], [-15.282, -3.526, 23.62], [-12.96, -2.185, 23.62], [-10.637, -0.844, 23.62], [-8.314, 0.497, 23.62], [-5.992, 1.838, 23.62]]}, "notes_on_the_results": {"warnings": ["The ceramic's top, from which the height is taken, is at its highest N, and 0.22 Å above the bare face's. Of the atoms in its outer 1 Å, 8 of 10 N have risen by 0.11 to 1.15 Å, 6 of 6 Si have risen by 0.44 to 0.62 Å and 2 of 10 N have sunk by 0.24 to 0.31 Å.", "Relaxed from where they part, the two sides would give 2.55 J/m². The work to part is less, since a side lies lower when it's relaxed as it was first made."]}, "run_times": ["search of a film's placings with PET-MAD (172 atoms): 206 s on 16 vCPUs (Intel Xeon).", "r²SCAN+rVV10 relaxation of a slab, 5 runs (60 to 172 atoms): 48 to 546 s each on 16 vCPUs (AMD EPYC, Intel Xeon).", "r²SCAN+rVV10 levels of a slab (172 atoms): 108 s on 16 vCPUs (AMD EPYC)."]}